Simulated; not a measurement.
{"property": "adsorption energy", "adsorbate": "F2", "adsorbate_name": "fluorine", "adsorbate_formula": "F2", "surface": "amorphous SiO₂ with 4.1 OH per nm²", "series": ["Adsorption of fluorinating gases on amorphous SiO₂ with 4.1 OH per nm², changing the gas", "Adsorption of F2 on hydroxylated amorphous oxides, changing the oxide", "Adsorption of F2 on hydroxylated SiO₂, changing its form and face", "Adsorption of F2 on the metals, nitrides and oxides that meet in selective deposition, changing the surface", "Adsorption of F2 on amorphous SiO₂, changing how the surface is ended"], "definition": "The energy of the slab with one adsorbate, less those of the relaxed clean slab and the free adsorbate, so that a negative one means binding. It has no zero-point, thermal or spin–orbit term.", "method": "Plane-wave PAW DFT, with a dipole correction and Gaussian smearing of 0.01 eV, extrapolated to none. r²SCAN+rVV10 relaxed the slabs at a cutoff of 570 eV with the Γ point. rev-vdW-DF2, RPBE-D3, HSE06-D3 and ωB97M-V are self-consistent single points on those structures, at 510 eV (570 for ωB97M-V). D3 is the dftd3 library's, with zero damping for RPBE and Becke–Johnson damping for HSE06. The free adsorbate is in a box, at Γ. The DFT code's cutoffs are the middle of a smooth edge, and its single points have its search for lower electronic states. The slab's runs have no spin, and that with the adsorbate was tested for a magnetic state.", "slab": "The slab was cut from a glass that the learned potential PET-MAD-S 1.6 quenched from the melt, and that r²SCAN+rVV10 relaxed to zero stress. Its lower part is held, and the cut bonds there are capped with H or OH. That potential chose which silanols to condense, and annealed the top, and r²SCAN+rVV10 then chose among several forms. Its cell has 60 O, 29 Si and 12 H, and one adsorbate on one side, which is 0.69 per nm².", "search": "The learned potential PET-MAD with D3 proposed poses from 80 starts and 24 further moves, and a second search proposed other sites for a product. DFT took a few steps in 11 trials, and went on to relax 5. The search was for the whole molecule, and didn't look for its reactions, whose products may lie much lower. Starts were put in contact, so a barrier may lie between the gas and a structure here.", "known_errors": "Against 14 measured energies of small molecules on hydroxylated silica, r²SCAN+rVV10 failed our check. It missed them by 0.51 eV on average (95% of their mean), mostly binding too strongly, and changes between like cases by 0.30 eV (326%). The other methods' errors in the energies were 83% in rev-vdW-DF2, 78% in RPBE-D3, 101% in HSE06-D3 and 93% in ωB97M-V. All but one of those cases set a powder against the best site of a small patch of glass, which has deep hollows and strained Si. They leave out additions across a Si–O bond, by a rule made after the first results. On quartz, the one crystal, r²SCAN+rVV10's error was 5%. None of those adsorbates had F. In 76 adsorptions of molecules on silicon and, less often, its oxide and nitride, mostly weak ones, the mean differences from our values corrected to CCSD(T) were 8% (0.05 eV) for r²SCAN+rVV10, 10% for rev-vdW-DF2, 12% for ωB97M-V, 15% for RPBE-D3 and 17% for HSE06-D3. In 70 random cases, two searches that were at least as thorough as this one differed by over 0.05 eV in five (by up to 1.2 eV, or about 50%), and in a sixth only one of them found a minimum with the molecule whole. So a lower structure is missed in a few per cent or more. In 25 cases, 1.3 to 2 times the area moved the energy by 0.02 eV on average (1%), and 0.19 at most. In 27 cases on nine crystalline faces, a slab half as thick again moved it by 0.01 eV on average (1%) and 0.08 at most, but on rutile TiO₂(110) the thickness moved it by up to 0.3 eV (12%). ", "notes": ["This is one patch of 1.5 nm² of one glass, whose sites differ from each other and from other patches'. It has strained small rings, and hollows about 5 Å deep.", "The energies here count from a higher, metastable form."], "adsorption_energy_eV": {"r²SCAN+rVV10": -0.33, "rev-vdW-DF2": -0.38, "RPBE-D3": -0.25, "HSE06-D3": 0.11, "ωB97M-V": 0.2}, "agreement": "The functionals disagree on the sign, which is negative only in r²SCAN+rVV10, rev-vdW-DF2 and RPBE-D3. They span 0.58 eV, or 176% of r²SCAN+rVV10's value.", "lower_product_from_another_start": {"about": "So in r²SCAN+rVV10 the whole adsorbate is at best metastable. The barrier to this wasn't calculated and may be high, and other products may lie lower.", "binding": "It is split into F (bonded to the surface's Si) and FHO (with OH from the slab, with no bond to the surface). Within the adsorbate 1 F–F bond opened. Within the slab 1 Si–O bond opened.", "energy_from_the_same_zero_eV": {"r²SCAN+rVV10": -2.08, "rev-vdW-DF2": -1.95, "RPBE-D3": -1.87, "HSE06-D3": -1.95, "ωB97M-V": -2.03}}, "in_r²SCAN+rVV10": {"geometry": {"about": "A bond here is a distance within 0.4 Å of the sum of two covalent radii, or 0.3 Å with H.", "binding": "No atom of it is within bonding distance of the surface. It accepts 1 hydrogen bond.", "hydrogen_bonds_ang": [{"surface O–H···F": 1.87}], "height_of_its_lowest_F_over_the_outermost_O_ang": 0.79, "its_most_changed_bonds_free_and_adsorbed_ang": {"F–F": [[1.397, 1.518]]}, "largest_move_in_the_slab_but_for_H_ang": {"O": 0.26}, "shortest_distance_to_its_periodic_images_ang": 10.66}, "parts_of_the_energy_eV": {"straining_the_slab": 0.11, "straining_the_adsorbate": 0.22, "joining_the_two_in_those_shapes": -0.66}, "rVV10's_term_within_the_whole_eV": -0.09, "bader_charges_e": {"net_on_the_adsorbate's_atoms": -0.22, "at_its_closest_bonds_before_and_after": {"surface H (which had bonds to 1 O)": [0.61, 0.64], "adsorbate F": [0.0, -0.16]}}, "dipole_of_the_free_adsorbate_debye": 0.0, "shift_of_the_vacuum_level_on_adsorption_eV": 0.2, "vibrations": {"about": "Harmonic and unscaled. The slab is fixed. Modes against the surface are rough, and those under 100 cm⁻¹ aren't listed.", "free_per_cm": [1048], "adsorbed_per_cm": [646, 255, 223, 156, 111], "change_of_zero_point_energy_on_adsorption_eV": 0.03}, "other_relaxed_structures": [{"binding": "No atom of it is within bonding distance of the surface, and it has no ordinary hydrogen bond.", "energy_from_the_same_zero_eV": -0.26}], "structure": {"about": "In Å, from the slab's nearest atom, with z along the outward normal.", "cell_ang": [[12.048, 0.0, 0.0], [-0.184, 12.041, 0.0], [0.0, 0.0, 28.0]], "adsorbate": ["F -0.43 1.46 1.09", "F -1.83 1.40 0.52"], "nearest_atoms_of_the_slab": ["H 0.00 0.00 0.00", "O -3.74 1.39 -0.28", "H -3.58 2.36 -0.46", "H -1.95 3.57 -0.45", "H 0.65 3.50 -0.19", "O 0.12 -0.70 -0.65", "O -2.85 3.73 -0.80", "O -2.39 -0.49 -1.62", "Si -3.72 0.43 -1.59", "O -0.10 3.96 -0.55", "Si -0.82 -0.75 -1.95"]}}, "orbital_levels_from_the_vacuum_eV": {"about": "A thin slab's edges differ from a thick crystal's, and may be those of either face. An empty level within 1.2 eV of the vacuum is left out.", "r²SCAN+rVV10": {"clean_slab_over_the_whole_zone": {"highest_filled": -8.15, "lowest_empty": -1.94}, "free_adsorbate": {"highest_filled": -9.88, "lowest_empty": -5.14}, "with_the_adsorbate_on_the_mesh": {"highest_filled": -8.47, "lowest_empty": -6.24, "shares_of_those_on_the_adsorbate": [0.0, 0.87]}}, "HSE06": {"clean_slab_over_the_whole_zone": {"highest_filled": -9.09, "lowest_empty": -1.75}, "free_adsorbate": {"highest_filled": -11.32, "lowest_empty": -4.13}, "with_the_adsorbate_on_the_mesh": {"highest_filled": -9.37, "lowest_empty": -5.62, "shares_of_those_on_the_adsorbate": [0.0, 0.88]}}}, "runs_below": "They are those on the slab with its adsorbate, and any that ran out of memory. The references' had like inputs, and are left out with their warnings. The first steps were stopped after six on purpose, which the DFT code can call a failure.", "run_times": ["search for poses with the learned potential PET-MAD-S 1.6.0 and D3 (103 atoms): 756 s on 16 vCPUs (AMD EPYC).", "r²SCAN+rVV10 first steps from several poses in the DFT code, 4 runs (103 atoms): 76 to 263 s each on 8 vCPUs (AMD EPYC).", "r²SCAN+rVV10 relaxation, 4 runs (103 atoms): 92 to 131 s each on 8 vCPUs (AMD EPYC).", "relaxations with a learned potential, and not DFT (103 atoms): 33 s on one shared H100.", "r²SCAN+rVV10 forces at displaced structures, for vibrations, in the DFT code (103 atoms): 284 s on 8 vCPUs (AMD EPYC).", "r²SCAN+rVV10 single point, 3 runs (103 atoms): 118 to 203 s each on 8 vCPUs (AMD EPYC).", "rev-vdW-DF2 and RPBE single points, 2 runs (103 atoms): 38 to 39 s each on 8 vCPUs (AMD EPYC).", "HSE06 single point, 2 runs (103 atoms): 13 to 19 s each on one H200.", "ωB97M-V single point, 2 runs (103 atoms): 17 to 18 s each on one H200."]}